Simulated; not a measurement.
{"formula": "Fe2Si2O7", "space_group": "P2_1/c", "property": "altermagnetism and spin splitting", "method": {"name": "r²SCAN+U (U = 2.5 eV on Fe)", "program": "dft", "known_error": "Its classing of a given order agreed with a second analysis for all 137 antiferromagnets in our tests, so it is as sure as the calculated order and structure."}, "notes": ["The remaining notes are on the crystal's structure and ground state.", "In our tests on oxides, the gap in r²SCAN with a U missed measured ones by 0.5 eV on average, and was about as often too wide as too narrow.", "r²SCAN+U can choose the wrong magnetic order, or give one to a crystal that really has none."], "values": {"is_altermagnet": false, "largest_spin_moment_within_a_sphere_μB": 3.81, "best_other_order_less_best_altermagnet_meV_per_magnetic_atom": -1.1}, "structure": {"cell": {"a": 5.191, "b": 12.852, "c": 10.658, "beta": 110.75}, "sites": [["Fe", "4e", 0.0795, 0.0526, 0.3896], ["Fe", "4e", 0.4076, 0.0038, 0.1721], ["Si", "4e", 0.1583, 0.6319, 0.4008], ["Si", "4e", 0.3471, 0.639, 0.9357], ["O", "4e", 0.1473, 0.5767, 0.0004], ["O", "4e", 0.1604, 0.1118, 0.1228], ["O", "4e", 0.2103, 0.7475, 0.8714], ["O", "4e", 0.2241, 0.5637, 0.2812], ["O", "4e", 0.3237, 0.5504, 0.8198], ["O", "4e", 0.3464, 0.1515, 0.4584], ["O", "4e", 0.369, 0.5958, 0.5441]], "relaxed_in": "r²SCAN+U (U = 2.5 eV on Fe)", "starting_structure": "a calculated one from the Open Quantum Materials Database"}, "ground_state": {"method": "r²SCAN+U", "program": "dft", "energy_above_hull_meV_per_atom": 124, "magnetic_order": "antiferromagnetic"}, "notes_on_the_results": {"notes": ["In the calculated order, spins are opposed in all of the Fe1–Fe1 pairs at 3.07 Å and in all of the Fe1–Fe2 pairs at 3.39 Å. An element's sites are numbered as they come in the structure. The real crystal's pattern can be another.", "It isn't an altermagnet, since an inversion takes one spin's atoms to the other's, which makes the two spins' bands the same at every k-point. Of the orders that were searched, the best altermagnet lies 1.1 meV per Fe higher. That compares the best order of each sort on the structure and k-points of the search's rougher runs, and so leaves out what each gains by relaxing."]}}